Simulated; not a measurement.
{"formula": "GdFeB4", "space_group": "Pbam", "property": "electric field gradients and quadrupole couplings", "method": {"name": "r²SCAN", "program": "dft", "known_error": "In our tests on 74 crystals, none a known magnet or with a U, 83 quadrupole couplings lay typically 10% from the measured ones, but small ones can be far off, and in four salts with nearly degenerate d orbitals Fe's Mössbauer splittings were mostly 1.6 to 3 times too large."}, "notes": ["The gradients are for atoms at rest. Vzz is the tensor's principal value of largest size. A coupling is the size of eQVzz/h, for the isotope's tabulated quadrupole moment Q (Stone, IAEA, INDC(NDS)-0833, 2021). A site's number counts its element's sites in the structure's order.", "Spin–orbit coupling is left out, which can move the gradients at and beside Gd. In our tests it moved some heavy elements' by next to nothing, and Bi's in Bi₂Se₃ by over half.", "The gradient at Gd is less sure than the known error says: in our tests on three metals, Gd's was 0.4 to 1.6 times the measured one.", "The gradients are those of the magnetic state, whose order, uneven filling of the orbitals or slight distortion can give a site a gradient or an asymmetry that the structure's symmetry forbids. Where it makes a site's atoms differ, the largest is given. An NQR line leaves out the hyperfine field of that order, which would split it.", "The remaining notes are on the crystal's structure and ground state.", "r²SCAN can give a metal moments that are too large, or that the real one lacks, and can choose the wrong order."], "caution": "Some of these results are doubtful; see the notes after them.", "values": {"sites": {"Gd": {"Vzz_1e21_V_per_m2": -3.73, "asymmetry": 0.05, "isotope": "155Gd", "quadrupole_coupling_size_MHz": 114, "highest_NQR_line_MHz": 57.3}, "Fe": {"Vzz_1e21_V_per_m2": -1.2, "asymmetry": 0.29}, "B1": {"Vzz_1e21_V_per_m2": 0.82, "asymmetry": 0.59, "Vzz_axis": "along c", "isotope": "11B", "quadrupole_coupling_size_MHz": 0.805, "highest_NQR_line_MHz": 0.426}, "B2": {"Vzz_1e21_V_per_m2": 0.97, "asymmetry": 0.11, "Vzz_axis": "along c", "isotope": "11B", "quadrupole_coupling_size_MHz": 0.951, "highest_NQR_line_MHz": 0.476}, "B3": {"Vzz_1e21_V_per_m2": 0.86, "asymmetry": 0.28, "Vzz_axis": "along c", "isotope": "11B", "quadrupole_coupling_size_MHz": 0.845, "highest_NQR_line_MHz": 0.428}, "B4": {"Vzz_1e21_V_per_m2": 0.6, "asymmetry": 0.2, "Vzz_axis": "along c", "isotope": "11B", "quadrupole_coupling_size_MHz": 0.594, "highest_NQR_line_MHz": 0.299}}}, "structure": {"cell": {"a": 5.926, "b": 11.477, "c": 3.445}, "sites": [["Gd", "4g", 0.1266, 0.1505, 0], ["Fe", "4g", 0.1279, 0.4164, 0], ["B", "4h", 0.022, 0.6895, 0.5], ["B", "4h", 0.112, 0.5463, 0.5], ["B", "4h", 0.1401, 0.9669, 0.5], ["B", "4h", 0.2204, 0.8172, 0.5]], "relaxed_in": "r²SCAN", "starting_structure": "a calculated one from the Materials Project"}, "ground_state": {"method": "r²SCAN", "program": "dft", "energy_above_hull_meV_per_atom": 0, "magnetic_order": "ferrimagnetic"}, "notes_on_the_results": {"notes": ["By Löwdin's projections, B1's p orbital along the axis of Vzz holds 0.85 electrons, and the two across it 0.87 each on average; B2's p orbital along the axis of Vzz holds 0.88 electrons, and the two across it 0.88 each on average; B3's p orbital along the axis of Vzz holds 0.85 electrons, and the two across it 0.87 each on average. These counts move charge from anions to cations, so they compare only between sites with like neighbours, and to about 0.03 electron. In our tests an imbalance of under 0.2 electron followed the gradient poorly.", "At Gd and Fe, a coarser mesh of k-points may change the gradient by up to a quarter, or by 0.04 × 10²¹ V/m² where it is small.", "The remaining notes are on the crystal's structure and ground state.", "One compound that might be among its lowest competing phases, Gd₂Fe₇B₇ (from the Materials Project, space group Pccn, with 128 atoms in its primitive cell), went uncalculated, so the energy above the hull may be too low."]}, "run_times": {"this_property": ["r²SCAN single point with electric field gradients, 2 runs (24 atoms, spin-polarised): 67 s (360 k-points) and 1.9 min (756 k-points) on 16 vCPUs (AMD EPYC).", "r²SCAN single point (24 atoms, 360 k-points, spin-polarised): 2.0 min on 16 vCPUs (AMD EPYC).", "Together these used 81 vCPU-minutes."]}}